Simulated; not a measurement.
{"formula": "InSb", "space_group": "Cmcm", "property": "Mössbauer parameters", "of": {"nucleus": "121Sb"}, "method": {"name": "r²SCAN+rVV10", "program": "dft", "known_error": "In our tests its isomer shifts missed 16 measured ones by 0.5 mm/s on average, and its quadrupole couplings missed 83 measured ones of various elements, three of them Sb's, by 10% in the median."}, "notes": ["The parameters are for atoms at rest. Velocities are for the γ ray of 37.13 keV. The coupling is eQVzz, for the ground level's tabulated quadrupole moment Q of −543 mb (Stone, IAEA, INDC(NDS)-0833, 2021). A site's number counts its element's sites in the structure's order.", "The isomer shift is against InSb, from the density at the nucleus by a straight line that is fitted to the measured shifts of 16 sites. In our tests that line put InSb itself at +0.47 mm/s, and not at zero. How well it ranks similar crystals hasn't been tested.", "Spin–orbit coupling is left out, which can move the gradients at and beside In and Sb. In our tests it moved some heavy elements' by next to nothing, and Bi's in Bi₂Se₃ by over half.", "The remaining notes are on the crystal's structure and ground state.", "A real form can lie above another if it is made at high pressure or temperature. DFT can also misrank two forms, as r²SCAN puts rutile above anatase, and hcp Co above bcc."], "caution": "Some of these results are doubtful; see the notes after them.", "structure": {"cell": {"a": 6.008, "b": 6.187, "c": 18.036}, "sites": [["In", "4c", 0, 0.0574, 0.25], ["In", "8f", 0, 0.4291, 0.0891], ["Sb", "4c", 0, 0.5546, 0.25], ["Sb", "8f", 0, 0.0707, 0.576]], "relaxed_in": "r²SCAN+rVV10", "starting_structure": "a calculated one from the Materials Project"}, "values": {"sites": {"Sb1": {"isomer_shift_mm_per_s": -0.98, "quadrupole_coupling_mm_per_s": 1.26, "Vzz_1e21_V_per_m2": -2.88, "asymmetry": 0.34, "Vzz_axis": "along c"}, "Sb2": {"isomer_shift_mm_per_s": -1.51, "quadrupole_coupling_mm_per_s": -6.33, "Vzz_1e21_V_per_m2": 14.4, "asymmetry": 0.17, "Vzz_axis": "towards a neighbouring Sb"}}, "mean_isomer_shift_mm_per_s": -1.33}, "ground_state": {"method": "r²SCAN+rVV10", "program": "dft", "energy_above_hull_meV_per_atom": 136, "magnetic_order": "none"}, "notes_on_the_results": {"notes": ["At Sb1, a coarser mesh of k-points changes the quadrupole coupling by 0.27 mm/s.", "By Löwdin's projections, Sb1's valence shell holds 1.56 s and 3.41 p electrons, of which the p orbital along the axis of Vzz holds 1.15 electrons, and the two across it 1.13 each on average; Sb2's valence shell holds 1.61 s and 3.28 p electrons, of which the p orbital along the axis of Vzz holds 0.99 electrons, and the two across it 1.15 each on average. These counts move charge from anions to cations, so they compare only between sites with like neighbours, and to about 0.03 electron. In our tests an imbalance of under 0.2 electron followed the gradient poorly. In a few test crystals an s electron was worth about −19 mm/s of shift, and a p electron +1.", "The remaining notes are on the crystal's structure and ground state.", "The crystal lies 136 meV per atom above another structure of this formula, a measured one (COD 9008853) in space group F-43m."]}, "run_times": {"this_property": ["r²SCAN+rVV10 single point with electric field gradients, 2 runs (12 atoms): 11 s (256 k-points) and 17 s (576 k-points) on 16 vCPUs (AMD EPYC).", "r²SCAN+rVV10 single point (12 atoms, 256 k-points): 20 s on 16 vCPUs (AMD EPYC).", "Together these used 13 vCPU-minutes."]}}